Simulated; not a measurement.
{"material": "amorphous SiO₂/largely crystalline HfO₂ with an oxide layer of 50% P and 50% Zr", "family": "dipole layers between amorphous silica and largely crystalline hafnia", "design": {"dopant": "Zr", "codopant": "P", "share": 50}, "added_cations_1e14_per_cm2": {"P": 3.63, "Zr": 3.63}, "method": "Learned potentials made this structure. NEP89 quenched the two films, and PET-MAD relaxed them, and then, with every mass set to 25 u, melted the middle of the stack at 5000 K, held it at 3200 K for 4.5 ps, cooled it to 1400 K in 9 ps and then to 100 K, and relaxed it. r²SCAN at 500 eV (PAW, Γ point, dipole correction) then relaxed it for up to 12 steps, towards 0.12 eV/Å. Atoms tagged 0 stayed where the potentials put them, and those tagged 2 moved as one body. The undoped stacks' and crystalline oxides' values were calculated beforehand in the DFT code, with the same PAW files. A threshold shift is the vacuum step of a blank, which is the same stack with a layer of HfO₂, less this stack's. In trials with P alone, no chain of bonds joined the silica to the hafnia in 3 of 16 cells. The shift of such a cell is that of two separate faces with the oxide between them, and not of a bonded gate stack.", "check_against_measurements": "This method missed its check: for six elements, differences between mean shifts were 0.32 V off, where 0.25 was allowed and predicting no change gives 0.44. That supports a large change's direction, and not its size. The other quantities are unchecked. No measured shift was compared for P. No measured shift was compared for Zr.", "limits": "There is no silicon channel, gate metal or fixed charge, and the layer was put at the interface by hand. The potentials have no explicit long-range electrostatics. PET-MAD's energies favour large dipoles more than r²SCAN's do, so it probably exaggerates differences between layers. The slab's free faces can set its gap. The melt's height is fixed by an assumed volume for each oxide, which the added thickness mostly repeats.", "note": "This is one small glass. Its step scatters from glass to glass by 0.6 to 1.2 V, depending on the layer, so only the mean of many is a prediction. A state's shares are as the DFT code divides it among the atoms, and another division would give other shares.", "zero_of_the_shifts": "The blank only adds HfO₂ to HfO₂, which should shift nothing, yet its vacuum step lies 0.26 ± 0.05 V from that of the stack with no layer, for an unknown cause. So the zero of these shifts is unsure by about that much, and those from the blank were mostly more negative than the measured ones.", "threshold_shift_of_all_cells_V": {"mean": -0.347, "standard_error": 0.082, "cells": 127, "mean_from_the_stack_with_no_layer": -0.082}, "r2SCAN": {"vacuum_step_hafnia_less_silica_eV": -1.551, "slab_gap_eV": 4.272, "highest_filled_state_shares": {"Si": 0.01, "O": 0.95, "Hf": 0.0, "P": 0.04, "Zr": 0.0}, "lowest_empty_state_shares": {"Si": 0.01, "O": 0.32, "Hf": 0.18, "P": 0.0, "Zr": 0.49}, "threshold_shift_V": -0.143, "largest_force_left_eV_per_angstrom": 0.079, "dopants": {"P": {"effective_coordination_number": 3.91, "oxygen_bond_angstrom": 1.536, "share_of_its_oxygens_on_Si": 0.5, "share_of_its_oxygens_on_Hf": 0.19}, "Zr": {"effective_coordination_number": 4.74, "oxygen_bond_angstrom": 2.05, "share_of_its_oxygens_on_Si": 0.35, "share_of_its_oxygens_on_Hf": 0.55}}, "Si_O_Si_bridges": 38, "oxygens_on_one_Si": 20, "O_O_bonds": 0}, "structure_from_the_learned_potentials": {"cell_angstrom": [10.5, 10.5, 30.0], "elements": "Si O O O O O Si O O O O O Si Si O Si O O O Si O O O Si O Si Si Si O O Si Si O Si Si Si O O O Si Si O Si O O Si O O O O O Si O Si O O O O Si O Si O Si O O O O O O O O O O O O O O O Hf Hf O O O O O Hf Hf Hf Hf O O O O O O O Hf O Hf Hf O Hf O Hf Hf O O O O O Hf O O O O O O Hf O O O Hf O O Hf Hf O Hf O O Hf O Hf Hf O Hf O O O O O O Hf Hf O P O O O O Zr O P O Zr Zr O P O Zr O O O O P O O O O O", "tags": "11011111001111111000010010000111011000100000100000101010101000101110011111122212122121211121221121222221222111211212211212111112221221221112221111111111111111111111111111", "positions_angstrom": [[9.823, 1.726, 11.924], [8.236, 1.417, 12.207], [5.498, 1.942, 7.925], [6.651, 0.205, 13.832], [4.583, 4.271, 12.461], [3.724, 7.773, 10.049], [2.593, 6.736, 9.588], [0.624, 7.475, 15.293], [8.62, 5.064, 6.825], [3.021, 6.167, 8.131], [2.638, 3.022, 15.684], [7.082, 4.201, 11.411], [4.783, 8.879, 10.467], [6.176, 4.105, 12.741], [4.23, 6.67, 12.725], [9.674, 8.124, 14.962], [5.387, 8.802, 11.967], [2.45, 4.68, 5.922], [6.457, 4.384, 8.154], [3.416, 8.642, 6.386], [3.221, 0.674, 7.565], [8.148, 5.804, 9.472], [1.993, 8.897, 7.182], [6.089, 3.212, 7.103], [1.098, 6.577, 17.632], [8.752, 9.887, 7.447], [2.376, 6.126, 6.616], [6.188, 8.374, 7.937], [5.011, 3.895, 6.099], [3.871, 2.11, 10.058], [3.331, 5.389, 12.273], [4.276, 1.127, 11.279], [9.232, 0.253, 6.148], [7.938, 5.578, 11.07], [1.647, 7.732, 16.585], [0.744, 7.982, 7.709], [3.233, 3.182, 7.918], [9.786, 8.64, 7.62], [1.158, 7.485, 9.252], [7.53, 5.58, 7.941], [8.826, 3.444, 6.726], [0.48, 1.343, 7.765], [0.002, 1.269, 6.206], [3.533, 9.895, 5.356], [2.719, 5.591, 10.754], [3.462, 3.5, 6.318], [7.404, 2.807, 6.255], [4.726, 8.61, 7.319], [8.807, 0.345, 8.766], [3.287, 2.171, 5.412], [6.308, 7.465, 14.11], [3.953, 1.818, 8.467], [10.287, 2.956, 12.855], [2.821, 0.724, 5.959], [1.998, 5.064, 13.143], [9.991, 2.781, 5.799], [6.831, 6.673, 11.668], [9.069, 2.975, 8.268], [5.678, 7.37, 12.584], [6.768, 6.92, 7.519], [9.789, 1.638, 8.826], [0.836, 6.633, 6.778], [2.465, 3.025, 17.284], [7.237, 9.408, 7.273], [3.99, 10.26, 10.46], [10.122, 1.993, 10.36], [10.033, 4.804, 15.433], [3.229, 7.18, 5.705], [1.272, 0.677, 5.445], [9.315, 5.51, 11.934], [6.424, 2.662, 13.444], [6.077, 8.713, 9.504], [5.905, 4.888, 20.552], [0.856, 6.413, 20.27], [3.608, 1.61, 20.998], [10.039, 5.249, 24.595], [1.982, 5.255, 24.634], [7.55, 3.507, 22.826], [0.444, 0.286, 17.865], [0.834, 10.5, 24.215], [8.863, 8.696, 21.011], [10.076, 3.499, 22.638], [1.983, 8.749, 24.634], [9.288, 9.664, 18.604], [4.784, 5.261, 24.576], [8.662, 0.117, 20.249], [3.414, 8.754, 23.1], [0.089, 2.932, 20.461], [10.07, 5.21, 17.367], [3.206, 7.488, 16.317], [4.785, 1.76, 24.578], [3.497, 5.376, 20.936], [10.076, 7.001, 22.638], [4.825, 7.006, 22.618], [8.674, 2.053, 21.04], [4.235, 8.72, 20.813], [8.667, 5.257, 23.122], [3.829, 6.504, 18.753], [8.666, 1.757, 23.122], [0.834, 7.002, 24.217], [7.552, 7.009, 22.827], [6.075, 0.009, 24.21], [4.784, 8.758, 24.574], [4.934, 6.858, 17.075], [0.836, 3.501, 24.217], [2.296, 0.001, 22.816], [4.824, 3.504, 22.621], [1.681, 8.986, 12.912], [8.111, 1.747, 18.662], [6.258, 7.275, 18.864], [6.076, 3.508, 24.209], [3.679, 10.153, 15.36], [5.929, 2.265, 20.165], [7.224, 5.259, 24.639], [1.921, 1.574, 17.684], [2.298, 3.504, 22.819], [10.039, 8.757, 24.594], [5.122, 10.434, 16.64], [6.83, 9.998, 19.813], [1.986, 1.75, 24.634], [4.93, 1.825, 15.937], [6.076, 7.009, 24.206], [5.939, 8.568, 16.689], [8.841, 8.521, 16.231], [5.024, 6.816, 20.424], [9.497, 6.867, 20.433], [0.173, 1.053, 19.768], [3.416, 1.754, 23.102], [7.227, 1.76, 24.644], [7.548, 0.01, 22.828], [4.304, 3.404, 20.454], [7.224, 8.76, 24.64], [3.414, 5.256, 23.102], [4.956, 0.087, 20.332], [2.296, 7.004, 22.815], [8.666, 8.76, 23.12], [9.006, 6.741, 18.449], [9.664, 3.935, 19.004], [4.424, 0.086, 18.443], [4.823, 0.007, 22.621], [10.044, 1.751, 24.59], [10.074, 10.497, 22.635], [2.161, 5.459, 19.252], [7.44, 3.65, 19.936], [7.242, 6.296, 16.149], [6.815, 1.252, 12.827], [0.137, 0.354, 12.187], [3.848, 3.448, 18.201], [1.221, 0.553, 14.397], [6.815, 4.249, 18.199], [7.702, 8.492, 17.861], [8.612, 5.189, 21.009], [0.736, 10.004, 13.367], [8.751, 6.894, 14.206], [5.63, 3.526, 16.814], [0.024, 4.811, 13.447], [3.546, 1.421, 12.662], [8.109, 1.456, 17.145], [9.883, 9.372, 13.958], [3.138, 1.345, 14.628], [1.408, 4.22, 17.668], [1.336, 9.181, 17.211], [1.912, 3.609, 20.136], [7.249, 0.171, 16.971], [7.314, 6.413, 14.663], [5.914, 1.175, 11.538], [7.527, 2.588, 16.325], [9.567, 1.183, 16.702], [4.899, 5.147, 16.084], [6.942, 5.078, 13.924]]}, "structure_after_r2SCAN": {"cell_angstrom": [10.5, 10.5, 30.0], "elements": "Si O O O O O Si O O O O O Si Si O Si O O O Si O O O Si O Si Si Si O O Si Si O Si Si Si O O O Si Si O Si O O Si O O O O O Si O Si O O O O Si O Si O Si O O O O O O O O O O O O O O O Hf Hf O O O O O Hf Hf Hf Hf O O O O O O O Hf O Hf Hf O Hf O Hf Hf O O O O O Hf O O O O O O Hf O O O Hf O O Hf Hf O Hf O O Hf O Hf Hf O Hf O O O O O O Hf Hf O P O O O O Zr O P O Zr Zr O P O Zr O O O O P O O O O O", "tags": "11011111001111111000010010000111011000100000100000101010101000101110011111122212122121211121221121222221222111211212211212111112221221221112221111111111111111111111111111", "positions_angstrom": [[9.807, 1.523, 11.839], [8.179, 1.426, 11.964], [5.498, 1.942, 7.925], [6.821, -0.04, 13.582], [4.433, 4.015, 12.256], [3.76, 7.581, 10.074], [2.54, 6.67, 9.589], [0.536, 6.878, 14.936], [8.62, 5.064, 6.825], [3.021, 6.167, 8.131], [2.531, 2.486, 15.397], [6.927, 4.024, 11.22], [4.765, 8.737, 10.447], [6.016, 3.844, 12.536], [4.194, 6.416, 12.657], [9.602, 7.617, 14.698], [5.315, 8.623, 11.966], [2.45, 4.68, 5.922], [6.457, 4.384, 8.154], [3.416, 8.642, 6.386], [3.221, 0.674, 7.565], [8.163, 5.755, 9.45], [1.993, 8.897, 7.182], [6.089, 3.212, 7.103], [0.915, 5.887, 17.316], [8.752, 9.887, 7.447], [2.376, 6.126, 6.616], [6.188, 8.374, 7.937], [5.011, 3.895, 6.099], [3.835, 2.004, 10.058], [3.23, 5.185, 12.18], [4.241, 0.926, 11.185], [9.232, 0.253, 6.148], [7.863, 5.373, 10.994], [1.491, 7.048, 16.305], [0.744, 7.982, 7.709], [3.233, 3.182, 7.918], [9.786, 8.64, 7.62], [1.147, 7.481, 9.249], [7.53, 5.58, 7.941], [8.826, 3.444, 6.726], [0.48, 1.343, 7.765], [0.002, 1.269, 6.206], [3.533, 9.895, 5.356], [2.57, 5.478, 10.703], [3.462, 3.5, 6.318], [7.404, 2.807, 6.255], [4.726, 8.61, 7.319], [8.807, 0.345, 8.766], [3.287, 2.171, 5.412], [6.264, 7.184, 14.032], [3.953, 1.818, 8.467], [10.367, 2.626, 12.857], [2.821, 0.724, 5.959], [1.937, 4.839, 13.088], [9.991, 2.781, 5.799], [6.797, 6.498, 11.6], [9.069, 2.975, 8.268], [5.616, 7.158, 12.506], [6.768, 6.92, 7.519], [9.789, 1.638, 8.826], [0.836, 6.633, 6.778], [2.267, 2.366, 16.975], [7.237, 9.408, 7.273], [3.931, 10.09, 10.344], [10.221, 1.935, 10.337], [9.791, 4.296, 15.236], [3.229, 7.18, 5.705], [1.272, 0.677, 5.445], [9.236, 5.14, 11.828], [6.278, 2.408, 13.261], [6.082, 8.647, 9.514], [5.652, 4.067, 20.261], [0.58, 5.593, 19.935], [3.353, 0.795, 20.699], [9.77, 4.422, 24.292], [1.713, 4.428, 24.331], [7.281, 2.68, 22.523], [0.235, -0.408, 17.549], [0.565, 9.672, 23.912], [8.586, 7.894, 20.706], [9.807, 2.672, 22.334], [1.714, 7.921, 24.331], [9.1, 8.936, 18.321], [4.514, 4.434, 24.273], [8.44, -0.667, 19.946], [3.145, 7.926, 22.796], [-0.164, 2.194, 20.168], [9.85, 4.538, 17.154], [3.051, 6.796, 16.058], [4.516, 0.933, 24.274], [3.246, 4.573, 20.64], [9.807, 6.174, 22.335], [4.556, 6.178, 22.314], [8.418, 1.259, 20.736], [4.001, 7.905, 20.529], [8.398, 4.43, 22.819], [3.624, 5.75, 18.485], [8.397, 0.93, 22.818], [0.565, 6.174, 23.913], [7.283, 6.182, 22.523], [5.806, -0.818, 23.906], [4.515, 7.931, 24.27], [4.746, 6.146, 16.854], [0.566, 2.673, 23.913], [2.027, -0.826, 22.513], [4.555, 2.677, 22.318], [1.551, 8.663, 12.446], [7.874, 1.022, 18.336], [6.08, 6.508, 18.642], [5.807, 2.681, 23.906], [3.552, 9.466, 15.059], [5.661, 1.463, 19.811], [6.955, 4.431, 24.336], [1.72, 0.879, 17.234], [2.029, 2.677, 22.516], [9.77, 7.93, 24.29], [4.881, 9.714, 16.447], [6.603, 9.255, 19.485], [1.716, 0.923, 24.331], [4.698, 1.117, 15.791], [5.807, 6.181, 23.903], [5.709, 7.88, 16.541], [8.8, 7.995, 15.987], [4.816, 6.006, 20.143], [9.238, 6.07, 20.18], [-0.037, 0.339, 19.44], [3.146, 0.926, 22.799], [6.957, 0.933, 24.341], [7.279, -0.817, 22.524], [4.039, 2.594, 20.145], [6.954, 7.933, 24.337], [3.145, 4.429, 22.798], [4.707, -0.724, 20.049], [2.026, 6.177, 22.512], [8.397, 7.932, 22.817], [8.801, 6.044, 18.186], [9.42, 3.182, 18.711], [4.074, -0.715, 18.209], [4.554, -0.82, 22.318], [9.774, 0.923, 24.287], [9.805, 9.67, 22.332], [1.958, 4.698, 18.962], [7.183, 2.841, 19.628], [7.152, 5.849, 15.982], [6.818, 1.054, 12.623], [-0.106, 0.027, 12.018], [3.618, 2.784, 17.918], [1.051, -0.017, 14.199], [6.594, 3.541, 17.906], [7.532, 7.74, 17.557], [8.364, 4.371, 20.712], [0.572, 9.562, 13.056], [8.64, 6.414, 13.995], [5.467, 2.852, 16.482], [-0.036, 4.522, 13.343], [3.525, 1.098, 12.588], [7.886, 0.742, 16.817], [9.785, 8.8, 13.622], [2.971, 0.725, 14.46], [1.172, 3.509, 17.388], [1.161, 8.491, 16.93], [1.664, 2.824, 19.816], [7.014, -0.528, 16.644], [7.201, 6.041, 14.496], [5.885, 0.934, 11.365], [7.333, 1.899, 16.007], [9.346, 0.464, 16.39], [4.822, 4.516, 15.759], [6.759, 4.773, 13.734]]}, "run_times": ["melt and quench of 2 cells with the learned potential PET-MAD, 64 runs (170 atoms): 2,089 to 5,265 s each on 4 vCPUs (AMD EPYC, Intel Xeon).", "r²SCAN relaxation, 128 runs (170 atoms): 126 to 1,198 s each on 16 vCPUs (AMD EPYC, Intel Xeon).", "HSE06 single point, 4 runs (170 atoms): 763 to 935 s each on 16 vCPUs (Intel Xeon)."]}